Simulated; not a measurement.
{"formula": "W2SeS3", "space_group": "P-6m2", "property": "Seebeck coefficient against doping and temperature", "of": {"carriers": "electrons"}, "method": {"name": "Boltzmann equation at a constant relaxation time, on r²SCAN's bands with spin–orbit coupling and without rVV10", "program": "The DFT code and BoltzTraP2 26.3.1", "known_error": "In our tests on 18 doped crystals with gaps under 1 eV in r²SCAN, it missed 76 measured coefficients by 24 μV/K in the median, and nine in ten by under 100. Our checks add no k-points between the lines that a note describes, so a value can occasionally be off by several times what they show, above all where many bands cross near an edge, as in a supercell."}, "notes": ["Each mass is that of one parabolic band with as many electrons and the same conductivity or Seebeck coefficient. Those are of the electrons alone, and count the undoped crystal's own among them.", "While one sign of carrier conducts, the coefficient depends on how the relaxation time changes with energy, and not on its length. The second set of values has scattering in proportion to the density of states, which in doped crystals missed measurements by more, nearly always falling short, and sometimes had the wrong sign.", "The highest power factor is sought among the dopings of 10¹⁷ to 10²¹ per cm³ that give the coefficient the carriers' own sign, and leave the Fermi level within 0.5 eV of the gap.", "Doping only moves the Fermi level in the static crystal's bands, which is crude at 10²¹ per cm³. Phonon drag and polarons are left out, and whether the crystal can be so doped or so heated isn't calculated.", "The remaining notes are on the crystal's structure and ground state.", "With spin–orbit coupling a gap in r²SCAN+rVV10 is usually too narrow, so it needn't be nearer the real one than the gap without."], "caution": "Some of these results are doubtful; see the notes after them.", "structure": {"cell": {"a": 3.2, "c": 25.322}, "sites": [["W", "1a", 0, 0, 0], ["W", "1b", 0, 0, 0.5], ["W", "2h", "1/3", "2/3", 0.2457], ["Se", "2h", "1/3", "2/3", 0.4328], ["S", "2g", 0, 0, 0.1844], ["S", "2g", 0, 0, 0.307], ["S", "2h", "1/3", "2/3", 0.0613]], "relaxed_in": "r²SCAN+rVV10", "starting_structure": "a calculated one from the Alexandria database"}, "values": {"net_doping_per_cm3": [1e+18, 1e+19, 1e+20, 1e+21], "seebeck_coefficient_microvolt_per_K": {"300 K": [-564, -367, -183, -59], "600 K": [-664, -466, -273, -109], "900 K": [-505, -517, -325, -144]}, "seebeck_coefficient_with_scattering_by_density_of_states_microvolt_per_K": {"300 K": [-504, -307, -123, -32], "600 K": [-593, -398, -206, -62], "900 K": [-32, -436, -260, -91]}, "seebeck_coefficient_by_axis_microvolt_per_K": {"a": {"300 K": [-560, -363, -179, -59], "600 K": [-661, -463, -270, -108], "900 K": [-501, -515, -323, -144]}, "c": {"300 K": [-740, -537, -304, null], "600 K": [null, null, null, null], "900 K": [null, null, null, null]}}, "conductivity_over_relaxation_time_1e18_per_ohm_m_s": {"300 K": [0.055, 0.55, 5.4, 43], "600 K": [0.049, 0.49, 4.8, 41], "900 K": [0.064, 0.43, 4.2, 37]}, "conductivity_over_relaxation_time_by_axis_1e18_per_ohm_m_s": {"a": {"300 K": [0.081, 0.81, 7.9, 60], "600 K": [0.07, 0.7, 6.8, 57], "900 K": [0.09, 0.61, 5.9, 52]}, "c": {"300 K": [0.0034, 0.036, 0.54, null], "600 K": [null, null, null, null], "900 K": [null, null, null, null]}}, "undoped_seebeck_coefficient_microvolt_per_K": {"600 K": -224, "900 K": -176}, "undoped_seebeck_coefficient_with_scattering_by_density_of_states_microvolt_per_K": {"600 K": 459, "900 K": 311}, "undoped_seebeck_coefficient_by_axis_microvolt_per_K": {"a": {"600 K": -209, "900 K": -171}, "c": {"600 K": null, "900 K": null}}, "undoped_conductivity_over_relaxation_time_1e18_per_ohm_m_s": {"600 K": 0.0015, "900 K": 0.045}, "undoped_conductivity_over_relaxation_time_by_axis_1e18_per_ohm_m_s": {"a": {"600 K": 0.0022, "900 K": 0.063}, "c": {"600 K": null, "900 K": null}}, "undoped_carriers_of_each_sign_per_cm3": {"600 K": 1.8e+16, "900 K": 6e+17}, "fermi_level_above_the_conduction_band_bottom_eV": {"300 K": [-0.1, -0.04, 0.03, 0.17], "600 K": [-0.27, -0.15, -0.02, 0.16], "900 K": [-0.44, -0.28, -0.1, 0.13]}, "conductivity_mass_in_electron_masses": {"300 K": [0.51, 0.51, 0.52, 0.65], "600 K": [0.57, 0.58, 0.59, 0.69], "900 K": [0.66, 0.66, 0.67, 0.76]}, "seebeck_mass_in_electron_masses": {"300 K": [1.7, 1.7, 1.8, 2.0], "600 K": [1.9, 1.9, 1.9, 2.0], "900 K": [1.9, 1.9, 1.9, 1.9]}, "highest_power_factor_over_relaxation_time_1e10_W_per_m_K2_s": {"300 K": 20, "600 K": 51, "900 K": 78}, "doping_at_that_power_factor_per_cm3": {"300 K": 3e+20, "600 K": 5e+20, "900 K": 8e+20}, "seebeck_coefficient_at_that_power_factor_microvolt_per_K": {"300 K": -122, "600 K": -147, "900 K": -164}, "gap_of_these_bands_eV": 0.88}, "ground_state": {"method": "r²SCAN+rVV10", "program": "dft", "energy_above_hull_meV_per_atom": 10, "magnetic_order": "none"}, "notes_on_the_results": {"notes": ["The undoped crystal's own electrons and holes change the coefficient by 10 μV/K or more up to 10¹⁸ per cm³ at 900 K, and the second set's often at heavier doping and lower temperature too. Those values hang on the gap, and on giving electrons and holes the same relaxation time. r²SCAN usually makes a gap too narrow. HSE06 gives these bands a gap of 1.14 eV.", "The bands have a gap of 0.88 eV, against a gap of 1.07 eV without spin–orbit coupling.", "The sums count the calculated bands' states within 1.2 eV of the band edges, with BoltzTraP2's limit on the Fermi function's argument (fd._FD_XMAX) set to 60. For the second set, our script finds the mean squared velocity at each energy in bins of 0.005 meV, on up to eight randomly shifted k-meshes.", "BoltzTraP2 interpolated the bands from 211 k-points that symmetry leaves distinct, and misses further points near the edges by about 1 meV. The crystal's lattice planes lie up to 25.3 Å apart, so each k-point near a band edge was put on a line of 16 across the zone, at right angles to those planes. As a check, the sums were repeated with lines of half as many, and with a Fourier series that is smoother from one line to the next, each time with other random shifts. That changes the given tables of Seebeck coefficients and conductivities by 4% or less, with a coefficient's size taken as at least 86 μV/K and at most 500. Any that it changes by over 5%, or doesn't give, is null, as is an axis's coefficient wherever its conductivity is. So is any mass or power factor that rests on one, or itself changes by over 10%, or whose best doping isn't settled.", "The undoped values hang on the gap, and the coefficient above all on the assumption that electrons and holes have the same relaxation time. At 600 and 900 K the two sets disagree even in its sign, so the bands alone don't settle it. At 600 K they hold only for a perfect crystal, since a real one's defects can outnumber so few carriers. At 300 K so few carriers cross the gap that they aren't given.", "The values without an axis are for grains of all orientations side by side. It can conduct under 5% as well along c as it does at best, so the coefficient there is of little use, and a few carriers of the other sign can set it.", "The remaining notes are on the crystal's structure and ground state.", "The crystal's relaxation began in space group P3m1 with 12 atoms in the primitive cell, and ended within 0.03 Å of the higher symmetry of space group P-6m2.", "At its size, the gap in r²SCAN+rVV10 is typically 20 to 40% too narrow, by our tests, and can be under half the real one."]}, "run_times": {"this_property": ["r²SCAN single point, 2 runs (12 atoms): 8 s (49 k-points) and 22 s (288 k-points) on 4 vCPUs (AMD EPYC).", "r²SCAN single point with band energies, 2 runs (12 atoms, 49 k-points): 9 s (bands at 6 k-points) and 18 s (bands at 53 k-points) on 4 vCPUs (AMD EPYC).", "r²SCAN+SOC single point with band energies, 4 runs (12 atoms, 49 k-points): from 12 s (bands at 7 k-points) to 2.5 min (bands at 154 k-points) on 16 vCPUs, summing to 3.7 min.", "BoltzTraP2, band interpolation and Boltzmann transport, 3 runs (12 atoms, 24 bands): from 27 s (119 irreducible k-points) to 1.9 min (211 irreducible k-points) on 4 vCPUs (AMD EPYC), summing to 3.6 min.", "Together these used 77 vCPU-minutes."]}}